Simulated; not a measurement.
{"formula": "ScNi", "space_group": "Cmcm", "property": "plasma frequency and Fermi velocity", "method": {"name": "r²SCAN", "program": "The DFT code and BoltzTraP2 26.3.1", "known_error": "In our tests on 28 metals, its plasma frequencies missed the measured ones by 13% in the median and were mostly too high, most of all in the magnets Fe and FeSn, at 1.7 and 2.6 times the measured."}, "notes": ["BoltzTraP2 interpolated the bands from 509 irreducible k-points. The sums over the Fermi surface are at 300 K, without spin–orbit coupling. The plasma frequency is Drude's, unscreened. All electrons are taken to have one mean free path λ, which isn't calculated. Correlations that make electrons heavier are left out."], "structure": {"cell": {"a": 3.351, "b": 9.387, "c": 4.148}, "sites": [["Sc", "4c", 0, 0.1399, 0.25], ["Ni", "4c", 0, 0.424, 0.25]], "relaxed_in": "r²SCAN", "starting_structure": "a calculated one from the Alexandria database"}, "values": {"plasma_frequency_eV": 4.58, "rms_fermi_velocity_1e5_m_per_s": 4.25, "resistivity_times_mean_free_path_1e-16_ohm_m2": 10.5, "lowest_plasma_frequency_eV": 3.09, "highest_plasma_frequency_eV": 5.72, "resistivity_times_mean_free_path_along_best_axis_1e-16_ohm_m2": 7.19, "resistivity_times_mean_free_path_along_worst_axis_1e-16_ohm_m2": 23.8}, "ground_state": {"method": "r²SCAN", "program": "dft", "energy_above_hull_meV_per_atom": 27, "magnetic_order": "none"}, "notes_on_the_results": {"notes": ["The plasma frequency is 5.72 eV along c, 4.54 along a and 3.09 along b, with a root mean square of 4.58. On their own k-mesh, these sums have 0.73 states per eV and atom at the Fermi level.", "The resistivity times λ is 7.19 × 10⁻¹⁶ Ω m² along c, 9.51 along a and 23.8 along b, with a harmonic mean of 10.5.", "The remaining notes are on the crystal's structure and ground state.", "The crystal lies 27 meV per atom above another structure of this formula, a measured one (COD 1523178) in space group Pm-3m."]}, "run_times": {"this_property": ["r²SCAN single point with band energies, 3 runs (4 atoms, 756 k-points): from 14 s (bands at 320 k-points) to 32 s (bands at 509 k-points) on 4 vCPUs (Intel Xeon), summing to 61 s.", "BoltzTraP2, band interpolation and Boltzmann transport, 2 runs (4 atoms, 3 bands): 3 s (192 irreducible k-points) and 4 s (509 irreducible k-points) on 4 vCPUs (AMD EPYC).", "Together these used 4.5 vCPU-minutes."]}}